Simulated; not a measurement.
{"formula": "Sc5AsP4", "space_group": "I4/m", "property": "orbital make-up of the electronic states", "method": {"name": "r²SCAN, with Löwdin's projections of the states", "program": "our DFT code", "known_error": "In our tests on 61 crystals, our DFT code and VASP agreed within 0.05 eV on a centre and 1 point on a share nine times in ten, but another choice of orbitals often changes a share by 10 to 60% of itself, and typically moves a centre by 0.1 eV, or by 0.3 for an early metal's d and 0.7 for a metal's p."}, "notes": ["Our DFT code projects the states on free atoms' orbitals, made orthogonal by Löwdin's method, and our own script averages over energy, so counts and shares are approximate.", "A shell's centre is the mean energy of the middle 80% of its filled states, over all its element's atoms, and its marks are the means around their 10% and 90% points. Its count includes its share of the bonds, so a formally empty shell has one too.", "Energies are from the Fermi level, and states are counted down to −17 eV. A shell may have gaps between its marks, so its centre is a mean and needn't be a level. Weight in a distant band can pull a mark far out, and the centre too.", "Densities of states are of both spins, and are converged to about 5%, except beside narrow peaks and in dips. Those at the Fermi level are averaged over about 0.1 eV, so beside a steep edge they take in its tail.", "The rest of the states lies in shells that aren't named, such as most elements' outer s, or in no orbital, as between the atoms. Most metals' empty p shells aren't projected on, so their neighbours' counts and shares take in part of that weight.", "The d shell of Sc is wide enough to take in part of the neighbours' states, so its weight in the filled states and at the Fermi level can be too high."], "structure": {"cell": {"a": 8.459, "c": 5.35}, "sites": [["Sc", "2a", 0, 0, 0], ["Sc", "8h", 0.1955, 0.3986, 0], ["As", "2b", 0, 0, 0.5], ["P", "8h", 0.1011, 0.7001, 0]], "relaxed_in": "r²SCAN", "starting_structure": "a calculated one from the Alexandria database"}, "values": {"filled_shells": {"Sc 3d": {"electrons_per_atom": 1.8, "centre_eV": null, "lower_mark_eV": null, "upper_mark_eV": -1.2}, "As 4s": {"electrons_per_atom": 1.6, "centre_eV": -10.65, "lower_mark_eV": -11.3, "upper_mark_eV": -9.4}, "As 4p": {"electrons_per_atom": 4.0, "centre_eV": -2.51, "lower_mark_eV": -4.1, "upper_mark_eV": -1.2}, "P 3p": {"electrons_per_atom": 4.1, "centre_eV": -2.6, "lower_mark_eV": -4.1, "upper_mark_eV": -1.3}}, "states_at_the_fermi_level_per_eV_per_atom": 0.1, "mean_states_per_eV_per_atom_in_ranges_from_the_fermi_level": {"−1.5 to 0 eV": 0.3, "−0.3 to 0 eV": 0.1, "0 to 0.3 eV": 0.11, "0 to 1.5 eV": 0.24}, "shares_at_the_fermi_level_percent": {"Sc 3d": 58, "P 3p": 29, "As 4p": 9, "the rest": 4}, "states_at_the_fermi_level_per_eV_per_atom_of_its_element": {"Sc 3d": 0.12, "As 4s": 0.0, "As 4p": 0.089, "P 3p": 0.075}}, "ground_state": {"method": "r²SCAN", "program": "our DFT code", "energy_above_hull_meV_per_atom": 4, "magnetic_order": "none"}, "notes_on_the_results": {"notes": ["Part of Sc 3d lies far down, among the s bands, which pull its lower mark down to −7.6 eV, and can pull its centre too, which comes out at −2.59 eV, so neither is given as a value.", "Within 1.5 eV of the Fermi level the density of states, per eV and atom and averaged over about 0.1 eV, is highest (0.79) at the lower end of that range. Within 1.5 eV of the Fermi level it is lowest (0.099) at −0.15 eV."]}, "run_times": {"this_property": ["Our DFT code, r²SCAN single point with density of states (10 atoms, 8×8×8 k-mesh, 15×15×15 k-mesh for the density of states): 32 s on 16 vCPUs (AMD EPYC)."]}}